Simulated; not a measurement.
{"formula": "Na3Mg2SbS6", "space_group": "C2/m", "property": "band gap", "method": {"name": "HSE06, without phonons or spin–orbit coupling, but for the values that name the coupling", "program": "dft", "known_error": "In our tests on 150 semiconductors to which it gave 1 to 4 eV, HSE06 missed the measured gap by 0.3 eV on average, and was up to about 1 eV too narrow in ionic ones."}, "notes": ["HSE06's band edges were sought on its k-mesh, at points where the ground state's bands lie at or near their edges, and where its own levels pointed to a narrower gap. So a place that symmetry doesn't fix is usually taken from those bands, and is only rough.", "The change that spin–orbit coupling makes to the gap is from HSE06 made self-consistent with it.", "Coordinates of k are in the reciprocal axes of the conventional cell."], "structure": {"cell": {"a": 6.502, "b": 11.26, "c": 6.936, "beta": 108.25}, "sites": [["Na", "2a", 0, 0, 0], ["Na", "4g", 0, 0.3343, 0], ["Mg", "4h", 0, 0.1667, 0.5], ["Sb", "2d", 0, 0.5, 0.5], ["S", "4i", 0.2497, 0, 0.7131], ["S", "8j", 0.2324, 0.339, 0.7155]], "relaxed_in": "r²SCAN", "starting_structure": "a calculated one from the Alexandria database"}, "values": {"band_gap_eV": 2.01, "gap_type": "indirect", "valence_top_at": "near k = (0.11, 0.33, −0.26)", "conduction_bottom_at": "near k = (0.63, 0, −0.51)", "least_direct_gap_eV": 2.12, "least_direct_gap_at": "near k = (0.34, 1, −0.43)", "band_gap_with_spin_orbit_eV": 2.01, "least_direct_gap_with_spin_orbit_eV": 2.12}, "ground_state": {"method": "r²SCAN", "program": "dft", "energy_above_hull_meV_per_atom": 0, "band_gap_eV": 1.44, "band_gap_with_spin_orbit_eV": 1.44, "magnetic_order": "none"}, "run_times": {"this_property": ["HSE06 single point with band energies (12 atoms, 63 k-points, bands at 10 k-points): 19 s on 16 vCPUs (AMD EPYC).", "HSE06 single point with band energies (12 atoms, 3×3×3 k-mesh, bands at 3 k-points): 7 s on 16 vCPUs (AMD EPYC).", "HSE06+SOC single point with band energies (12 atoms, 3×3×3 k-mesh, bands at 3 k-points): 44 s on 16 vCPUs (AMD EPYC).", "Together these used 19 vCPU-minutes."]}}